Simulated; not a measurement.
{"formula": "SmScO3", "space_group": "Pnma", "property": "the band gap in LAK, TASK, mTASK or HLE17, semilocal stand-ins for a hybrid", "method": {"name": "a meta-GGA made for gaps, starting from the crystal as relaxed in r²SCAN", "program": "VASP 6.6.1", "settings": {"functional": "TASK"}, "run_in": "TASK", "in_general": "Each meta-GGA is self-consistent on the ground state's structure and magnetic order, without spin–orbit coupling. In our tests against measured gaps, mean errors for s–p semiconductors and wide-gap insulators were: TASK +0.1 and −0.5 eV, mTASK +0.4 and +0.5, LAK −0.2 and −2.4, HLE17 −0.3 and −1.7, and r²SCAN −0.6 and −2.5. All were low for oxides with empty d shells, and TASK averaged −0.7 in oxides and fluorides. VASP gives the levels, and our own scripts find the band edges. Any check in GPAW calls Libxc through a wrapper of our own for LAK and HLE17, and makes some of its PAW files afresh.", "caveats": ["Our PAW files hold the 4f electrons of Sm in the core, as those of a trivalent ion, so its 4f moments and levels are left out unless a method treats that shell by name."]}, "values": {"band_gap_in_TASK_in_eV": 5.64, "excess_of_the_least_direct_gap_over_the_band_gap_in_TASK_in_eV": 0}, "structure": {"cell": {"a": 5.774, "b": 7.966, "c": 5.513}, "sites": [["Sm", "4c", 0.0603, 0.25, 0.4825], ["Sc", "4a", 0, 0, 0], ["O", "4c", 0.4542, 0.25, 0.6167], ["O", "8d", 0.1971, 0.5612, 0.6952]], "relaxed_in": "r²SCAN", "starting_structure": "a measured one from the Crystallography Open Database"}, "notes_on_the_results": {"notes": ["Band gap in TASK, by VASP, on the structure that r²SCAN gave: 5.64 eV, direct, at Γ.", "Band gap in r²SCAN itself, by our DFT code in the ground state: 4.99 eV, direct, at Γ."]}, "run_times": {"this_calculation": ["VASP, TASK ground state and band-edge search (20 atoms, 36 k-points): 6.2 min on 16 vCPUs (AMD EPYC)."]}}